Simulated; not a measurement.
{"formula": "Li3N", "space_group": "P6/mmm", "property": "a structure, formation energy and energy above competing phases from up to four learned potentials", "method": {"name": "a look by learned potentials, starting from the crystal as relaxed in r²SCAN", "program": "UPET 0.3.1; MACE 0.3.16; ASE 3.30", "run_in": "the learned potential PET-MAD", "as_run": ["Learned potentials relaxed the crystal again, with its symmetry kept, so the structure and all values here come from their relaxations and not from DFT's. They give no moments and no gap. This is PET-MAD's structure."], "in_general": "Up to four learned potentials, and not DFT, relax the crystal, its elements and its likeliest competing phases: PET-MAD 1.6 and PET-OMATPES, which learned r²SCAN, and PET-OMat and MACE-MPA-0, which learned PBE. The first that suits it gives the values. None has dispersion or tells magnetic orders apart. For nine in ten dense, nonmagnetic crystals, volume was within 1% of r²SCAN's, and energy above competing phases within 25 meV per atom. ASE relaxes each structure, and our own scripts compare their energies. A gas is taken as a solid, with a fixed correction to r²SCAN's gas in the potentials that learned that functional."}, "notes": ["potential | learned from | space group | volume (Å³ per atom) | formation energy (eV per atom) | height above the lowest mixture (meV per atom) | height above the formula's lowest other listed structure (meV per atom)", "Fixed settings of the potentials' relaxations of a crystal and its competing phases, unless a run says otherwise: BFGS moves the atoms and the cell together, in steps of up to 0.15 Å, until the forces are under 0.003 eV/Å or ten energies in a row lie within 0.04 meV per atom. It stops after 300 steps, or fewer in a cell of over 20 atoms, and has then settled only if its energy moved by under 2 meV per atom in the last fifth of those steps."], "caution": "Some of these results are doubtful; see the notes after them.", "structure": {"cell": {"a": 3.61, "c": 3.856}, "sites": [["Li", "1a", 0, 0, 0], ["Li", "2d", "1/3", "2/3", 0.5], ["N", "1b", 0, 0, 0.5]], "relaxed_in": "r²SCAN", "starting_structure": "a measured one from the Crystallography Open Database"}, "values": {"volume_in_a_learned_potential_at_its_own_relaxed_structure_in_Å³_per_atom": 10.9, "formation_energy_in_a_learned_potential_at_its_own_relaxed_structures_in_eV_per_atom": -0.449, "energy_above_competing_phases_in_a_learned_potential_at_its_own_relaxed_structures_in_meV_per_atom": -255}, "notes_on_the_results": {"notes": ["Learned potentials relaxed the crystal again, with its symmetry kept, so the structure and all values here come from their relaxations and not from DFT's. They give no moments and no gap. This is PET-MAD's structure.", "Relaxed Li₃N: space group P6/mmm, 4 atoms in the primitive cell, 10.90 Å³ per atom, 1.33 g/cm³", "{\"group\": \"P6/mmm\", \"cell\": {\"a\": 3.61, \"c\": 3.862}, \"sites\": [[\"Li\", \"1a\", 0, 0, 0], [\"Li\", \"2d\", \"1/3\", \"2/3\", 0.5], [\"N\", \"1b\", 0, 0, 0.5]]}", "Neighbours: Li1 has 2 N at 1.93 Å (180° apart). Li2 has 3 Li at 2.08 Å and 3 N at 2.08 Å. N has 8 Li (2 at 1.93 and 6 at 2.08 Å) [NLi₈ hexagonal bipyramid].", "PET-MAD | r²SCAN | P6/mmm | 10.90 | −0.449 | −255 | −9", "PET-OMATPES | r²SCAN | P6/mmm | 10.90 | −0.468 | −272 | −4", "PET-OMat | PBE | P6/mmm | 11.05 | −0.398 | −227 | −16", "MACE-MPA-0 | PBE | P6/mmm | 10.94 | −0.370 | −270 | −8", "Each potential's energies are on its own scale. It relaxed the elements too, and the listed phases that were likeliest to compete: one compound of another formula and one other structure of this formula. In PET-MAD the energy above these competing phases is −255 meV per atom, which is the height above the mixture.", "In each potential, the lowest mixture is 50% elemental Li (space group Im-3m) and 50% LiN (from OQMD, space group Immm), by atoms. In each potential, the formula's lowest other listed structure is Li₃N (from the Materials Project, space group P6_3/mmc).", "The two that learned PBE differ by over 40 meV per atom in a height, although their atoms are arranged alike, so at least one of them is far off here.", "Relaxing the crystal took 2 steps in PET-MAD, 0 steps in PET-OMATPES (from PET-MAD's result), 2 steps in PET-OMat and 2 steps in MACE-MPA-0."]}, "run_times": {"this_calculation": ["The learned potentials MACE-MPA-0, PET-MAD, PET-OMat and PET-OMATPES, relaxation in each, 7 runs: from 14 s (4 atoms) to 36 s (8 atoms) on 4 vCPUs, summing to 2.7 min."]}}